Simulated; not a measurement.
{"formula": "C14H14F2N2NiO10S2", "space_group": "P-1", "property": "magnetic ground state among collinear orders", "method": {"name": "r²SCAN+rVV10", "program": "dft", "known_error": "On insulators without a U in our tests, it told rightly whether a magnet has a net moment or is an antiferromagnet in 124 of 135, missed measured ordered moments by 0.4 μB on average, and gave an order to 9 of 22 that really have none. Its competing phases and elements may have used any of our builds. Put on one zero, their energies agreed within 0.13 meV per atom in nine of ten, but about one magnetic run in fifty ended in another state."}, "notes": ["The moments are spins alone, and a site's is that within a sphere whose radius is about 0.4 of its atom's shortest bond.", "Without a U, the gap in r²SCAN+rVV10 of a compound with moments on an open d shell can be several times too narrow."], "caution": "Some of these results are doubtful; see the notes after them.", "structure": {"cell": {"a": 6.914, "b": 7.791, "c": 9.463, "alpha": 100.35, "beta": 106.07, "gamma": 111.8}, "sites": [["N", "2i", 0.2582, 0.1403, 0.2137], ["H", "2i", 0.0181, 0.6056, 0.1828], ["H", "2i", 0.0556, 0.7133, 0.4612], ["H", "2i", 0.0783, 0.7621, 0.841], ["H", "2i", 0.2479, 0.818, 0.0095], ["H", "2i", 0.2653, 0.0945, 0.8465], ["H", "2i", 0.3339, 0.2795, 0.9785], ["H", "2i", 0.3077, 0.3322, 0.6691], ["Ni", "1a", 0, 0, 0], ["C", "2i", 0.1716, 0.6429, 0.2781], ["C", "2i", 0.1926, 0.7039, 0.4317], ["C", "2i", 0.2242, 0.1992, 0.3452], ["C", "2i", 0.3516, 0.6298, 0.2474], ["C", "2i", 0.3967, 0.7522, 0.5462], ["C", "2i", 0.4241, 0.2584, 0.4874], ["C", "2i", 0.4435, 0.3212, 0.6391], ["O", "2i", 0.0486, 0.2045, 0.3468], ["O", "2i", 0.0927, 0.7839, 0.9493], ["O", "2i", 0.2042, 0.1684, 0.8988], ["O", "2i", 0.3658, 0.668, 0.8021], ["O", "2i", 0.4788, 0.0074, 0.8131], ["S", "2i", 0.4833, 0.8248, 0.7498], ["F", "2i", 0.3288, 0.5698, 0.0985]], "relaxed_in": "r²SCAN+rVV10", "starting_structure": "a measured one from the Crystallography Open Database"}, "values": {"magnetic_order": "ferromagnetic", "kind_of_order_is_decided_in_this_method": false, "net_moment_μB_per_formula_unit": 2.0, "magnetisation_T": 0.054, "site_moments_μB": {"Ni": 1.67}}, "ground_state": {"method": "r²SCAN+rVV10", "program": "dft", "energy_above_hull_meV_per_atom": 237}, "notes_on_the_results": {"notes": ["The lowest orders that were compared lie within 1 meV per magnetic atom of each other, so in this method the crystal would order only below about 10 K, if at all, unless other pairs of spins couple more strongly.", "Its volume ends 5% smaller than in the measured structure from which it began. The calculation leaves out thermal and zero-point expansion.", "The magnetic order is undecided, since the lowest states are too close to rank with confidence. One of them has opposed spins and no net moment, and the values are for another.", "This is the lowest state found from nine collinear starts. With the full k-points, and relaxed only where that promised a gain, the best other state, in which the share of Ni–Ni pairs that are opposed is all at 6.91 Å, all at 7.79 Å and all at 9.46 Å, lies within 0.1 meV per Ni of it.", "Removing the spin costs 2.0 eV with no atom moved, so that wasn't relaxed."]}}